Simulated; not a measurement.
{"formula": "Ga2GeSe4", "space_group": "Cccm", "property": "band gap under pressure", "method": {"name": "r²SCAN, from cells of slightly less and more volume with the shape and atoms relaxed, at 0 K", "program": "dft", "known_error": "In our tests of r²SCAN on nine mostly stiff crystals without moments, the gap's dE/d ln V was on average 1.0 eV from the measured one and its dE/dP 7 meV per GPa, though a soft crystal's error per GPa can be many times that."}, "notes": ["The remaining notes are on the crystal's structure and ground state.", "The gap in r²SCAN is typically 20 to 30% too narrow, by our tests."], "caution": "Some of these results are doubtful; see the notes after them.", "values": {"gap_slope_with_pressure_meV_per_GPa": 0.7, "gap_slope_with_log_volume_eV": -0.03, "least_direct_gap_slope_with_log_volume_eV": null, "hydrostatic_bulk_modulus_GPa": 39.6}, "structure": {"cell": {"a": 6.282, "b": 10.39, "c": 10.378}, "sites": [["Ga", "8l", 0.002, 0.2659, 0], ["Ge", "4a", 0, 0, 0.25], ["Se", "8k", 0.25, 0.25, 0.1778], ["Se", "8l", 0.2253, 0.926, 0]], "relaxed_in": "r²SCAN", "starting_structure": "a guess, made by putting other elements into another crystal's structure, and relaxing or resizing it with learned potentials"}, "ground_state": {"method": "r²SCAN", "program": "dft", "energy_above_hull_meV_per_atom": 128, "band_gap_eV": 1.64, "magnetic_order": "none"}, "notes_on_the_results": {"notes": ["With 2% less and more volume (steps of 0.02 in ln V), and the shape and atoms relaxed, the pressure changes by +0.83 and −0.75 GPa, which is a bulk modulus of 39.6 GPa. Each 1% of volume changes a by 0.19%, b by 0.44% and c by 0.37%.", "The r²SCAN gap changes by 0 meV when squeezed and by −1 meV when stretched, so dE/d ln V is −0.03 eV and dE/dP is 0.7 meV per GPa.", "The least direct gap changes by −13 meV when squeezed and by +1 meV when stretched. Those make no single slope. The squeezed side alone gives a dE/d ln V of 0.67 eV and the stretched side 0.06, and neither counts as a result.", "A small strain leads to a lower energy, so the structure may be unstable, and these results are for it with its symmetry kept.", "A slope of under 1 eV in the volume is within the method's error, so even its sign is unsure."]}, "run_times": {"this_property": ["r²SCAN relaxation in a fixed cell, 6 runs (14 atoms, 108 k-points): from 9 s (2 steps) to 19 s (4 steps) on 16 vCPUs, summing to 78 s.", "r²SCAN single point with band energies (14 atoms, 32 k-points, bands at 56 k-points): 13 s on 16 vCPUs (AMD EPYC).", "r²SCAN single point with band energies, 2 runs (14 atoms, 32 k-points, bands at 27 k-points): 20 to 24 s each on 4 vCPUs (AMD EPYC).", "Together these used 27 vCPU-minutes."]}}